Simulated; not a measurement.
{"formula": "Mg3HfNi4", "space_group": "P4/mmm", "property": "plasma frequency and Fermi velocity", "method": {"name": "r²SCAN", "program": "The DFT code and BoltzTraP2 26.3.1", "known_error": "In our tests on 28 metals, its plasma frequencies missed the measured ones by 13% in the median and were mostly too high, most of all in the magnets Fe and FeSn, at 1.7 and 2.6 times the measured."}, "notes": ["BoltzTraP2 interpolated the bands from 1584 irreducible k-points. The sums over the Fermi surface are at 300 K, without spin–orbit coupling. The plasma frequency is Drude's, unscreened. All electrons are taken to have one mean free path λ, which isn't calculated. Correlations that make electrons heavier are left out.", "These are the figures of the magnetic order that is given, and can change much with that order."], "caution": "The crystal's structure or ground state is in some doubt; see the notes after the results.", "values": {"plasma_frequency_eV": 3.91, "rms_fermi_velocity_1e5_m_per_s": 4.53, "resistivity_times_mean_free_path_1e-16_ohm_m2": 15.7, "lowest_plasma_frequency_eV": 2.63, "highest_plasma_frequency_eV": 4.42, "resistivity_times_mean_free_path_along_best_axis_1e-16_ohm_m2": 12.8, "resistivity_times_mean_free_path_along_worst_axis_1e-16_ohm_m2": 28.5}, "structure": {"cell": {"a": 3.1, "c": 12.085}, "sites": [["Mg", "1a", 0, 0, 0], ["Mg", "2g", 0, 0, 0.2443], ["Hf", "1b", 0, 0, 0.5], ["Ni", "2h", 0.5, 0.5, 0.1217], ["Ni", "2h", 0.5, 0.5, 0.378]], "relaxed_in": "r²SCAN", "starting_structure": "a calculated one from the Alexandria database"}, "ground_state": {"method": "r²SCAN", "program": "dft", "energy_above_hull_meV_per_atom": 108, "magnetic_order": "antiferromagnetic"}, "notes_on_the_results": {"notes": ["The plasma frequency is 4.42 eV in the ab plane and 2.63 along c, with a root mean square of 3.91. On their own k-mesh, these sums have 0.41 states per eV and atom at the Fermi level.", "The resistivity times λ is 12.8 × 10⁻¹⁶ Ω m² in the ab plane and 28.5 along c, with a harmonic mean of 15.7.", "The remaining notes are on the crystal's structure and ground state.", "DFT often gives a metal weak moments that the real one lacks, so this one's may not be real."]}, "run_times": {"this_property": ["r²SCAN single point with band energies, 14 runs (16 atoms, 484 k-points, spin-polarised): from 41 s (bands at 55 k-points) to 3.5 min (bands at 320 k-points) on 16 vCPUs, summing to 22 min.", "BoltzTraP2, band interpolation and Boltzmann transport, 5 runs (16 atoms, 28 bands): from 10 s (55 irreducible k-points) to 31 s (1,584 irreducible k-points) on 4 vCPUs (AMD EPYC), summing to 90 s.", "Together these used 5.9 vCPU-hours."]}}